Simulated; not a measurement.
{"formula": "HoPtSb", "space_group": "F-43m", "property": "band gap", "method": {"name": "HSE06, without phonons or spin–orbit coupling", "program": "our DFT code", "known_error": "We have no test on a narrow gap among heavy atoms with 4f electrons in the core, and in our tests on 56 compounds of Tl, Pb or Bi, HSE06 without spin–orbit coupling missed the measured gap by 0.5 eV on average, and was usually too wide."}, "notes": ["Real 4f levels can lie within the gap, and absorb light below it.", "The remaining notes are on the crystal's structure and ground state.", "Ho is calculated as trivalent, with its 4f electrons held in the core, so their moment and levels are left out. Its PAW file is pslibrary's, regenerated with an added f projector that was set by agreement with VASP.", "The ground state's band edges weren't searched for again with spin–orbit coupling, so its gap with that may be too wide. The ground state's two gaps alone don't show whether spin–orbit coupling has inverted the bands.", "The ground state's values with spin–orbit coupling are our DFT code's without it, plus the changes that VASP finds in r²SCAN, since our DFT code can't add it with our PAW files that hold 4f electrons in the core."], "caution": "Some of these results are doubtful; see the notes after them.", "values": {"band_gap_eV": 0.73, "gap_type": "direct", "valence_top_at": "Γ", "conduction_bottom_at": "Γ", "least_direct_gap_eV": 0.73, "band_gap_with_spin_orbit_eV": null}, "structure": {"cell": {"a": 6.548}, "sites": [["Ho", "4a", 0, 0, 0], ["Pt", "4c", 0.25, 0.25, 0.25], ["Sb", "4b", 0.5, 0.5, 0.5]], "relaxed_in": "r²SCAN", "starting_structure": "a calculated one from the Materials Project"}, "ground_state": {"method": "r²SCAN", "program": "our DFT code", "energy_above_hull_meV_per_atom": 0, "band_gap_eV": 0.39, "band_gap_with_spin_orbit_eV": 0.15, "magnetic_order_without_4f_moments": "none"}, "notes_on_the_results": {"notes": ["The gap with spin–orbit coupling isn't calculated, since our PAW files with 4f electrons in the core are only scalar-relativistic. The change that VASP finds in the ground state's gap can't stand in for it, since that gap is closed or may be inverted.", "Spin–orbit coupling, which is left out, may narrow this gap, or close or invert one so narrow."]}, "run_times": {"this_property": ["Our DFT code, HSE06 single point (3 atoms, 6×6×6 k-mesh): 9 s on 16 vCPUs (AMD EPYC)."]}}